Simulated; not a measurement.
{"formula": "Sr2PdPtN2", "space_group": "Pmmm", "property": "orbital make-up of the electronic states", "method": {"name": "r²SCAN, with Löwdin's projections of the states", "program": "our DFT code", "known_error": "In our tests on 61 crystals, our DFT code and VASP agreed within 0.05 eV on a centre and 1 point on a share nine times in ten, but another choice of orbitals often changes a share by 10 to 60% of itself, and typically moves a centre by 0.1 eV, or by 0.3 for an early metal's d and 0.7 for a metal's p."}, "notes": ["Our DFT code projects the states on free atoms' orbitals, made orthogonal by Löwdin's method, and our own script averages over energy, so counts and shares are approximate.", "A shell's centre is the mean energy of the middle 80% of its filled states, over all its element's atoms, and its marks are the means around their 10% and 90% points. Its count includes its share of the bonds, so a formally empty shell has one too.", "What a shell has below the lowest energy that is counted, as in the 2s bands of N, O and F, is left out, so its count can be short.", "Energies are from the Fermi level, and states are counted down to −12 eV. A shell may have gaps between its marks, so its centre is a mean and needn't be a level. Weight in a distant band can pull a mark far out, and the centre too.", "Densities of states are of both spins, and are converged to about 5%, except beside narrow peaks and in dips. Those at the Fermi level are averaged over about 0.1 eV, so beside a steep edge they take in its tail.", "The rest of the states lies in shells that aren't named, such as most elements' outer s, or in no orbital, as between the atoms. Most metals' empty p shells aren't projected on, so their neighbours' counts and shares take in part of that weight.", "The empty d shell of Sr is projected on for the shares, and not for the counts.", "The d shell of Sr is wide enough to take in part of the neighbours' states, so its weight at the Fermi level can be too high.", "These states are calculated without spin–orbit coupling, which would split Pt 5d."], "structure": {"cell": {"a": 3.795, "b": 3.908, "c": 7.606}, "sites": [["Sr", "2q", 0, 0, 0.2452], ["Pd", "1f", 0.5, 0.5, 0], ["Pt", "1h", 0.5, 0.5, 0.5], ["N", "1b", 0.5, 0, 0], ["N", "1g", 0, 0.5, 0.5]], "relaxed_in": "r²SCAN", "starting_structure": "a calculated one from the Open Quantum Materials Database"}, "values": {"filled_shells": {"Pd 4d": {"electrons_per_atom": 9.0, "centre_eV": -3.33, "lower_mark_eV": -5.2, "upper_mark_eV": -1.6}, "Pt 5d": {"electrons_per_atom": 8.6, "centre_eV": -3.84, "lower_mark_eV": -6.3, "upper_mark_eV": -2.0}, "N 2p": {"electrons_per_atom": 4.4, "centre_eV": -4.05, "lower_mark_eV": -6.9, "upper_mark_eV": -1.0}}, "states_at_the_fermi_level_per_eV_per_atom": 0.37, "mean_states_per_eV_per_atom_in_ranges_from_the_fermi_level": {"−1.5 to 0 eV": 0.34, "−0.3 to 0 eV": 0.34, "0 to 0.3 eV": 0.43, "0 to 1.5 eV": 0.26}, "shares_at_the_fermi_level_percent": {"N 2p": 41, "Pd 4d": 25, "Pt 5d": 14, "Sr 4d": 14, "the rest": 5}, "states_at_the_fermi_level_per_eV_per_atom_of_its_element": {"Sr 4d": 0.16, "Pd 4d": 0.56, "Pt 5d": 0.32, "N 2p": 0.45}}, "ground_state": {"method": "r²SCAN", "program": "our DFT code", "energy_above_hull_meV_per_atom": 25, "magnetic_order": "none"}, "notes_on_the_results": {"notes": ["Within 1.5 eV of the Fermi level the density of states, per eV and atom and averaged over about 0.1 eV, is highest (0.45) at the lower end of that range. Within 1.5 eV of the Fermi level it is lowest (0.075) at +1.15 eV."]}, "run_times": {"this_property": ["Our DFT code, r²SCAN single point with density of states, 2 runs (6 atoms, 405 k-points, 2,601-point k-mesh for the density of states): 13 to 14 s each on 16 vCPUs (Intel Xeon).", "Of these, the runs added for the analysis of the shells (methods run: r²SCAN) used 3.7 vCPU-minutes.", "Of these, the runs added for the analysis of the Fermi level (methods run: r²SCAN) used 3.5 vCPU-minutes.", "A calculation may also rest on runs that weren't added for it."]}}